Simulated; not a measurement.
{"formula": "Sr2LaMn3O9", "space_group": "C2/c", "property": "orbital make-up of the electronic states", "method": {"name": "r²SCAN+U (U = 1.7 eV on Mn), with Löwdin's projections of the states", "program": "our DFT code", "known_error": "In our tests on eleven compounds of Cr to Ni, VASP's U, which acts on other orbitals than our DFT code's, gave the d states 1 to 9 points more of the valence edge, in one made the lowest empty state another band's, and moved the d states' centre up by up to 0.4 eV and the anion's p down by up to 0.6 in the five where those were compared, while another choice of orbitals often changes a share by 10 to 60% of itself."}, "notes": ["Our DFT code projects the states on free atoms' orbitals, made orthogonal by Löwdin's method, and our own script averages over energy, so counts and shares are approximate.", "A shell's centre is the mean energy of the middle 80% of its filled states, over all its element's atoms, and its marks are the means around their 10% and 90% points. Its count includes its share of the bonds, so a formally empty shell has one too.", "What a shell has below the lowest energy that is counted, as in the 2s bands of N, O and F, is left out, so its count can be short.", "Energies are from the Fermi level, and states are counted down to −12 eV. A shell may have gaps between its marks, so its centre is a mean and needn't be a level. Weight in a distant band can pull a mark far out, and the centre too.", "The U lowers the filled states of the shell that it acts on and raises the empty ones, so these figures depend on its size.", "Densities of states are of both spins, and are converged to about 5%, except beside narrow peaks and in dips. Those at the Fermi level are averaged over about 0.1 eV, so beside a steep edge they take in its tail.", "The rest of the states lies in shells that aren't named, such as most elements' outer s, or in no orbital, as between the atoms. Most metals' empty p shells aren't projected on, so their neighbours' counts and shares take in part of that weight.", "The empty d shell of Sr is projected on for the shares, and not for the counts.", "The d shells of Sr and La are wide enough to take in part of the neighbours' states, so their weight in the filled states and at the Fermi level can be too high.", "The f shell of La is empty in the free atom, so its count is mixed in from other states, and its weight in the filled states and at the Fermi level depends much on the projection.", "The remaining notes are on the crystal's structure and ground state.", "r²SCAN+U can choose the wrong magnetic order, or give one to a crystal that really has none."], "caution": "The crystal's structure or ground state is in some doubt; see the notes after the results.", "structure": {"cell": {"a": 9.327, "b": 5.497, "c": 13.296, "beta": 88.86}, "sites": [["Sr", "8f", 0.1666, 0.5039, 0.417], ["La", "4e", 0, 1.008, 0.25], ["Mn", "4a", 0, 0, 0], ["Mn", "8f", 0.1669, 0.5044, 0.1652], ["O", "4e", 0, 0.4683, 0.25], ["O", "8f", 0.0703, 0.2387, 0.5934], ["O", "8f", 0.0937, 0.2573, 0.0816], ["O", "8f", 0.1652, 0.0387, 0.4151], ["O", "8f", 0.2369, 0.2325, 0.7554]], "relaxed_in": "r²SCAN+U (U = 1.7 eV on Mn)", "starting_structure": "a guess, made by putting other elements into another crystal's structure, and relaxing or resizing it with learned potentials"}, "values": {"filled_shells": {"La 5d": {"electrons_per_atom": 1.1, "centre_eV": -3.7, "lower_mark_eV": -6.0, "upper_mark_eV": -1.9}, "La 4f": {"electrons_per_atom": 0.2, "centre_eV": -2.72, "lower_mark_eV": -5.3, "upper_mark_eV": -1.5}, "Mn 3d": {"electrons_per_atom": 4.8, "centre_eV": -4.65, "lower_mark_eV": -6.3, "upper_mark_eV": -1.6}, "O 2p": {"electrons_per_atom": 5.0, "centre_eV": -3.37, "lower_mark_eV": -6.0, "upper_mark_eV": -1.6}}, "states_at_the_fermi_level_per_eV_per_atom": 0.009, "mean_states_per_eV_per_atom_in_ranges_from_the_fermi_level": {"−1.5 to 0 eV": 0.2, "−0.3 to 0 eV": 0.011, "0 to 0.3 eV": 0.062, "0 to 1.5 eV": 0.11}, "shares_at_the_fermi_level_percent": {"Mn 3d": 55, "O 2p": 37, "the rest": 8}, "states_at_the_fermi_level_per_eV_per_atom_of_its_element": {"Sr 4d": 0.0, "La 5d": 0.0, "La 4f": 0.0, "Mn 3d": 0.024, "O 2p": 0.005}}, "ground_state": {"method": "r²SCAN+U", "program": "our DFT code", "energy_above_hull_meV_per_atom": 3, "magnetic_order": "antiferromagnetic", "kind_of_order_is_decided_in_this_method": false}, "notes_on_the_results": {"notes": ["Within 1.5 eV of the Fermi level the density of states, per eV and atom and averaged over about 0.1 eV, is highest (1.14) at the lower end of that range. Within 1.5 eV of the Fermi level it is lowest (0.006) at −0.05 eV.", "The remaining notes are on the crystal's structure and ground state.", "Against the structure on which the magnetic orders were first compared, the lowest one's relaxation strains the crystal by up to 1.3% and shifts atoms by up to 0.15 Å.", "The electrons with a U may settle in several states, and this is the lowest that a search found in this cell.", "The crystal comes out as a metal with its U, which suits insulators: a U favours moments, and an order of charges or orbitals that would open a gap can be missed."]}, "run_times": {"this_property": ["Our DFT code, r²SCAN+U single point with density of states, 2 runs (60 atoms, 72 k-points, 420-point k-mesh for the density of states, spin-polarised): 28 to 29 min each on 16 vCPUs (AMD EPYC).", "Of these, the runs added for the analysis of the shells (methods run: r²SCAN+U) used 7.4 vCPU-hours.", "Of these, the runs added for the analysis of the Fermi level (methods run: r²SCAN+U) used 7.8 vCPU-hours.", "A calculation may also rest on runs that weren't added for it."]}}